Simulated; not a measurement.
{"molecule": "IrMeCl", "what": "The cross section and rate for the ionisation of chloro(methyl)iridium by electrons, with its polarisability, in the gas", "formula": "CH3ClIr", "ligands": {"Me": "methyl"}, "about": "Each species is calculated as one molecule in vacuum, in its lowest form found. Molecules are chosen to fill series, and some have never been made.", "series": ["The ions of MMeCl, in the gas", "The ions of IrClX, in the gas", "The ions of IrMeX, in the gas", "The ions of IrMe₂₋ₙClₙ, in the gas", "The ions of IrMeClₙ, in the gas"], "method": {"structure": "The lowest form found of the neutral, a doublet, from starts that the learned potential OrbMol-v2 proposed. It was relaxed in ωB97X-D3(BJ), in PySCF.", "cross_section": "The binary-encounter-Bethe (BEB) model of Kim and Rudd (Phys. Rev. A 50, 3954), a formula with no fitted constant, on the binding and kinetic energies of Hartree–Fock orbitals from PySCF 2.15.1. Those are in def2-TZVP. The level with the largest share (44%) of the orbital that ωB97X-D3(BJ)'s ion lacks is moved to ωB97M-V's vertical ionisation energy, as is any that lies above that, and the others keep Hartree–Fock's energies, which are often too deep. The rates depend strongly on those levels, so they're rougher than the peak. It's the total over all the ions that a collision gives, but leaves out excitation followed by autoionisation. Orbitals of like energies are listed together. Atoms beyond Ne have that basis uncontracted, and SBKJC core potentials, after Huo and Kim (Chem. Phys. Lett. 319, 576). Ionisation from those cores is left out.", "on_G₀W₀'s_levels": "The same sum, on ωB97X-D3(BJ)'s orbitals in that basis, with their binding energies from PySCF's G₀W₀ (density-fitted, by analytic continuation), and with no level moved. Each estimates a band of the photoelectron spectrum, without spin–orbit coupling, though beyond about 20 eV a real band often breaks up into satellites. Levels that DFT puts deeper than 40 eV only keep DFT's energies, and are marked so. A level's make-up is Löwdin's, in the free atoms' orbitals. Each spin has levels of its own, which only roughly stand for the ion's multiplets.", "dipole_and_polarisability": "ωB97M-V without its VV10 term, in PySCF, with all electrons in x2c-TZVPPall and diffuse functions. The polarisability is the electronic part alone, from the dipole in small static fields."}, "checks_against_measurements": ["On 1 measured peak cross section of a transition metal's compound, BEB on Hartree–Fock's levels is off by 0.30 Å² (2.0%), but that is too few to judge. BEB on G₀W₀'s levels is off by 9.7%.", "The rates, and the cross sections away from the peak, aren't checked.", "On 23 measured first photoelectron bands of transition metals' compounds (mostly closed shells), G₀W₀ is off by a mean of 0.25 eV (2.6%) and at most 0.7 eV, which passes the limit of 5% that was set beforehand. Their deeper levels aren't checked.", "On 16 measured polarisabilities (of hydrides, halides, three metallocenes and OsO4), ωB97M-V is off by a mean of 0.31 Å³ (3.6%), which passes the limit of 6% that was set beforehand, as do its trends. It had no case like this one, so this counts as unchecked."], "doubts": ["Some of these results are doubtful; see the notes after them."], "vertical_ionisation_energy_eV": {"ωB97M-V": 8.77, "PBE0-D3(BJ)": 8.66, "r²SCAN-D4": 8.59, "B2GP-PLYP-D3(BJ)": 8.81, "CCSD(T)": 8.79}, "Hartree–Fock_orbitals_[binding_eV,kinetic_eV,electrons]": [[9.9, 44.2, 1], [10.1, 46.8, 1, "moved to the ionisation energy"], [10.3, 41.3, 2], [11.0, 57.9, 1], [11.4, 33.7, 1], [11.7, 57.3, 1], [12.3, 29.7, 1], [12.9, 46.6, 1], [13.3, 34.9, 3], [13.7, 38.4, 1], [13.8, 28.0, 1], [14.0, 33.9, 1], [16.3, 28.4, 2], [16.6, 29.3, 2], [25.9, 34.4, 2], [28.5, 15.7, 2], [65.7, 60.5, 2], [67.3, 60.0, 3], [68.3, 59.6, 1], [114.3, 45.7, 2], [306.1, 436.0, 2]], "BEB_cross_section_Å²": {"10 eV": 0.09, "12 eV": 0.593, "15 eV": 2.04, "20 eV": 4.84, "30 eV": 8.54, "50 eV": 11.5, "70 eV": 12.0, "100 eV": 11.7, "200 eV": 9.28, "500 eV": 5.47, "1000 eV": 3.32}, "its_peak": {"eV": 73, "Å²": 12.0}, "BEB_rate_coefficient_for_Maxwellian_electrons_m³_per_s": {"kT = 2 eV": {"value": 3.5e-16, "with_the_methods'_highest_and_lowest_ionisation_energies": [3.4e-16, 3.6e-16]}, "kT = 3 eV": {"value": 2.7e-15, "with_the_methods'_highest_and_lowest_ionisation_energies": [2.7e-15, 2.8e-15]}, "kT = 5 eV": {"value": 1.7e-14, "with_the_methods'_highest_and_lowest_ionisation_energies": [1.7e-14, 1.8e-14]}, "kT = 10 eV": {"value": 8.7e-14, "with_the_methods'_highest_and_lowest_ionisation_energies": [8.7e-14, 8.8e-14]}}, "on_G₀W₀'s_levels": {"G₀W₀_levels_[binding_eV,kinetic_eV,electrons,make-up]": [[8.7, 43.3, 1, "56% Ir 5d, 20% Ir 6s"], [8.8, 49.6, 1, "62% Ir 5d, 34% Cl 3p"], [9.2, 42.4, 1, "52% Ir 5d, 23% Cl 3p"], [9.2, 47.8, 1, "56% Ir 5d, 40% Cl 3p"], [9.2, 56.8, 1, "94% Ir 5d"], [9.7, 57.0, 1, "94% Ir 5d"], [10.3, 45.4, 1, "63% Ir 5d"], [11.5, 27.9, 1, "59% Cl 3p, 22% C 2p"], [11.6, 35.1, 1, "47% Cl 3p, 33% Ir 5d"], [12.1, 31.9, 2, "62% Cl 3p, 36% Ir 5d"], [12.6, 37.5, 2, "39% Ir 5d, 32% C 2p"], [13.1, 30.0, 2, "68% Cl 3p"], [15.2, 28.0, 2, "56% C 2p, 32% H 1s"], [15.5, 28.7, 2, "48% C 2p, 29% H 1s"], [23.0, 35.3, 2, "52% C 2s, 38% H 1s"], [24.3, 15.9, 2, "90% Cl 3s"], [59.5, 60.7, 3, "99% Ir 5p", "DFT's"], [60.2, 60.5, 3, "99% Ir 5p", "DFT's"], [103.0, 46.8, 2, "98% Ir 5s", "DFT's"], [280.5, 435.5, 2, "99% C 1s", "DFT's"]], "BEB_cross_section_Å²": {"10 eV": 0.339, "12 eV": 1.24, "15 eV": 3.24, "20 eV": 6.52, "30 eV": 10.6, "50 eV": 13.7, "70 eV": 14.1, "100 eV": 13.5, "200 eV": 10.6, "500 eV": 6.17, "1000 eV": 3.72}, "its_peak": {"eV": 68, "Å²": 14.1}, "BEB_rate_coefficient_for_Maxwellian_electrons_m³_per_s": {"kT = 2 eV": 6.4e-16, "kT = 3 eV": 4.4e-15, "kT = 5 eV": 2.5e-14, "kT = 10 eV": 1.1e-13}, "agreement": "Its first level, at 8.74 eV, is 2% below ωB97M-V's vertical ionisation energy without its spin–orbit shift. Its peak is 17% above that on Hartree–Fock's levels, and its rate at kT = 3 eV is 60% above theirs."}, "in_ωB97M-V": {"dipole_moment_D": 3.07, "mean_polarisability_Å³": 10.5}, "atoms_in_ωB97X-D3(BJ)_Å": "Ir 0.000 0.000 0.000; C -0.861 0.373 -1.704; H -1.942 0.517 -1.714; H -0.529 -0.182 -2.583; H -0.355 1.388 -1.700; Cl -0.194 -1.850 1.167", "notes_on_the_results": {"doubts": ["The quartet of IrMeCl lies too close to its doublet to be sure of its spin.", "The lowest state of IrMeCl⁺ at the neutral's structure differs from the neutral's by more than one electron's orbital, so a spectrum's first strong band may be another's."]}, "run_times": ["ωB97X-D3(BJ) relaxations of a neutral species, with its vibrations, and its single points in four functionals and with spin–orbit coupling, and its ions at that structure, its Hartree–Fock orbitals and its dipole in small fields, in PySCF (6 atoms): 1,331 s on 4 vCPUs (AMD EPYC).", "ωB97X-D3(BJ) single points of a neutral and its cation, with the neutral's Hartree–Fock orbitals and G0W0 levels, in PySCF (6 atoms): 78 s on 4 vCPUs (AMD EPYC)."]}